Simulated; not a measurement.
{"fragment": "Cu(dmap)2", "formula": "CuC10H24N2O2", "covered_by": "dmap*, 2 in the cell, or 1.1 a nm²", "abbreviations": {"dmap": "1-dimethylamino-2-propoxide, C5H12NO"}, "face": "θ-CuAl₂(001)", "about": "Part of a network of reactions for the thermal atomic layer deposition of CuAl2 on itself. The slab was cut from the crystal at rev-vdW-DF2's lattice (a = 6.044, c = 4.870 Å), and is 7.1 Å thick, with its lowest 55% of atoms held and Al outermost. In rev-vdW-DF2 it had the lowest surface energy of 29 endings of 9 low-index faces that aren't polar, each in its smallest cell, at chemical potentials midway between those of the film's equilibria with its two neighbouring solids. In rev-vdW-DF2's tests of this slab with Cl, CO and an adatom, a finer k-mesh than the energies' moved an energy of adsorption by up to 0.07 eV (5.8%), a wider cell (where the site was the same) by 0.02 eV (1.8%), and more held layers by 0.10 eV (8.0%), where the percentages are of those energies' mean size. The film is taken to be this form of the crystal, though it may grow in another, or be amorphous.", "method": "Plane-wave PAW DFT in our DFT code. rev-vdW-DF2 made the structures and vibrations, from starts that learned potentials proposed, and r²SCAN+rVV10, optB88-vdW and RPBE are single points on those structures. optB88-vdW is close kin to rev-vdW-DF2, so their agreement shows little. RPBE has no dispersion, so it binds large fragments too weakly, to the slab and to each other. A star marks what is adsorbed. Energies are electronic, with no zero-point energy unless they say so. PET-MAD ran with D3 dispersion. The slab is Al80Cu30, with its lowest 60 atoms held, in a cell of 1.83 nm² by 25 Å, with a dipole correction. Its k-mesh is 2×2 shifted for structures and 3×3 for energies, which are extrapolated from a Gaussian smearing of 0.2 eV. Each energy had a search for lower electronic states. rev-vdW-DF2's also tested for a magnet, and the other methods have spin only where it found one. In a bond or a structure the slab's atoms are marked (s) and the layer's (l), and z is from the slab's highest atom under the layer alone. Atoms count as bonded within 1.22 times the sum of their covalent radii plus 0.1 Å, and hollows of different stacking aren't told apart. Wavenumbers are with the slab held still, so by the reduced mass the stretch of a bond to one of its atoms is too low, by up to about half where that atom is much the lighter. The layer is held still too, so the stretch of a heavy atom's bond to one of its light atoms can be several times too low. The layer's copies are spectators, and whatever the equation names is added to them. Every structure has that same count, which stay whole on the slab but are arranged anew, and its energy is taken against the layer alone, as its own search arranged it, which needn't be the lowest way. What is added can squeeze the spectators into the rest of a small cell, which can cost more than on a wide face at this coverage. Only a metal atom that is added, bare or in a complex, may bond to spectators, and not if one of its ligands is their like. Any other bond to one counts as another species, and so as another step. Whether such a layer would form, or last at a process's temperature, isn't tested here.", "the_layer_alone_in_rev-vdW-DF2": {"copies_by_their_bonds": {"N to 1 Al; O to 2 Al": 2}, "it_rebuilds_the_face": "It moves atoms of the slab by up to about 0.8 Å."}, "known_errors": ["Against 9 binding energies of H, O and small molecules on Ru, Rh and Ir, derived from measurements, the mean absolute error was 0.33 eV (29% of the mean size) in rev-vdW-DF2, 0.49 (43%) in r²SCAN+rVV10, 0.33 (29%) in optB88-vdW and 0.29 (25%) in RPBE. In rev-vdW-DF2, all of them were too strong. RPBE's error is mostly that of NH₃ and two alkanes, which it binds too weakly or not at all. In rev-vdW-DF2, 7 differences between them of over 0.2 eV (0.61 on average) were 25% off, and 100% had the right sign. So rev-vdW-DF2 missed our pass mark (0.2 eV and 25%, with differences under 50% off and 85% right in sign). Trends between faces are barely tested. No measured case had a halogen, a precursor or a large ligand, or was on Mo or a compound.", "In all 26 whole reactions that were checked against tabulated enthalpies (of metal halides, carbonyls and RuO₄), all four methods put the way from the gaseous precursor to the film too far uphill, by a mean 1.6 to 1.9 eV a molecule (47% to 57% of the mean size). Their spread doesn't show this error, and how it's shared among the steps is unknown.", "That check is of clean faces. Among spectators only two values were checked, water's binding among O on Ru and CO's barrier to burning among O on Rh (with 0.44 of a layer, against the measured 0.5), and the mean absolute error was 0.18 eV (20% of the mean size) in rev-vdW-DF2, 0.33 (37%) in r²SCAN+rVV10, 0.18 (21%) in optB88-vdW and 0.27 (30%) in RPBE. These are too few for a pass.", "A lower arrangement may exist. A fragment that is no step's reactant has seldom had such a start.", "Of 161 random states and tops on covered faces, a search twice as long from another seed found one lower by over 0.1 eV for 29 (18%), by 1.12 eV at most, and only a higher one for 25. It found one for 1 of the 2 that had none.", "In 14 random cases with no spin in the narrower cells, VASP's r²SCAN+rVV10 gave the saddles' heights over their two ends within 0.008 eV of this program's on average (1.0% of their mean size), and 0.04 eV at worst."], "search": "The learned potential PET-MAD relaxed 56 starts, and then 48 changes to the lowest. The starts brought the free molecule down onto the layer or into a hole in it, or took its poses from the clean face, so a lower form may lie behind a barrier. One more had DFT's state on the clean face, held while the spectators settled. Some were set aside, as it broke up (3 starts). Another learned potential relaxed the lowest again. DFT relaxed 4 of the proposed structures.", "reaction": "Cu(dmap)2(g) → Cu(dmap)2*", "its_energy_eV": {"covered": {"rev-vdW-DF2": -4.29, "r²SCAN+rVV10": -4.29, "optB88-vdW": -4.67, "RPBE": -1.72, "range": "2.95 eV, 79% of their mean size (0.38 eV without RPBE)", "signs": "agree"}, "clean": {"rev-vdW-DF2": -4.84, "r²SCAN+rVV10": -5.05, "optB88-vdW": -5.02, "RPBE": -2.65}}, "rise_from_the_clean_face_eV": {"rev-vdW-DF2": 0.56, "r²SCAN+rVV10": 0.77, "optB88-vdW": 0.35, "RPBE": 0.92, "range": "0.57 eV, 88% of their mean size (0.42 eV without RPBE)", "signs": "agree"}, "entrance": "PET-MAD pressed the molecule through the layer onto the slab and lifted it off in several ways, and DFT relaxed only the highest point of the lowest one or two, with the height of its centre held and springs that keep its bonds from stretching far, which can raise it. A point whose layer then moved by over 0.8 Å is passed over, so the easiest way in may be lower. It lay 4.5 Å from the slab, and at -0.28 eV against the free molecule in rev-vdW-DF2. So no clear barrier over the gas was seen, but the potential may hide one further in. The layer moved by up to 0.4 Å in that relaxation, so a point further in may lie higher.", "in_rev-vdW-DF2": {"bonded": "Cu to 3 Al; O to 1 Al (×2); N to 1 Al", "bonded_on_the_clean_face": "Cu to 4 Al and 1 Cu; O to 1 Al; N to 1 Al; O to 2 Al", "bonds_to_the_slab_Å": {"Cu1–Al(s)": [2.31, 2.54, 2.87], "O8–Al(s)": [1.84], "N12–Al(s)": [2.27], "O27–Al(s)": [1.84]}, "own_bonds_Å": {"C2–C6": 1.53, "Cu1–O8": 2.21, "C6–O8": 1.41, "C6–C9": 1.54, "C9–N12": 1.49, "N12–C13": 1.48, "N12–C17": 1.48, "C21–C25": 1.53, "Cu1–O27": 2.18, "C25–O27": 1.41, "C25–C28": 1.53, "Cu1–N31": 2.12, "C28–N31": 1.48, "N31–C32": 1.47, "N31–C36": 1.47}, "bader_charge_e": -2.18, "bader_charges_e": {"Cu1": -0.35, "C2": 0.02, "C6": 0.55, "O8": -1.32, "C9": 0.26, "N12": -1.07, "C13": 0.28, "C17": 0.28, "C21": 0.01, "C25": 0.55, "O27": -1.32, "C28": 0.31, "N31": -0.94, "C32": 0.29, "C36": 0.32}, "work_function_eV": {"the_layer_alone": 2.5, "with_it": 1.98}, "to_the_nearest_spectators_Å": ["H7–H(l) 2.14", "H24–H(l) 2.28"], "structure_Å": "Cu1 0.00 0.00 1.53; C2 2.86 -0.05 4.13; H3 1.94 -0.47 4.57; H4 3.69 -0.30 4.81; H5 2.76 1.04 4.09; C6 3.10 -0.63 2.74; H7 4.12 -0.34 2.40; O8 2.19 -0.09 1.81; C9 3.03 -2.17 2.83; H10 3.08 -2.47 3.90; H11 2.05 -2.49 2.43; N12 4.09 -2.95 2.12; C13 3.93 -4.36 2.55; H14 4.07 -4.43 3.64; H15 4.67 -4.99 2.04; H16 2.93 -4.71 2.27; C17 5.45 -2.53 2.55; H18 5.68 -1.53 2.18; H19 6.18 -3.22 2.12; H20 5.52 -2.55 3.66; C21 -0.72 -3.81 3.42; H22 -1.44 -4.11 4.20; H23 0.29 -3.76 3.86; H24 -0.71 -4.59 2.63; C25 -1.09 -2.47 2.79; H26 -2.13 -2.55 2.39; O27 -0.20 -2.16 1.75; C28 -1.03 -1.36 3.84; H29 -0.03 -1.38 4.30; H30 -1.78 -1.54 4.64; N31 -1.23 -0.01 3.26; C32 -2.64 0.18 2.87; H33 -2.76 1.16 2.40; H34 -3.30 0.10 3.76; H35 -2.94 -0.57 2.13; C36 -0.85 1.03 4.22; H37 -1.48 0.99 5.13; H38 0.20 0.92 4.50; H39 -0.99 2.02 3.74; Al(s) -0.73 0.78 -0.52; Al(s) 2.00 -0.18 -0.01; Al(s) -0.45 -2.35 -0.06; Al(s) 3.93 -2.59 -0.12; H(l) 4.26 1.78 2.51; H(l) -2.32 -6.20 2.69"}, "notes": ["Cu(dmap)2* is bound differently on the clean face (Cu to 4 Al and 1 Cu; O to 1 Al; N to 1 Al; O to 2 Al), so the two faces' values are of unlike states."], "doubts": ["Some of these results are doubtful; see the notes after them."], "notes_on_the_results": {"doubts": ["Cu(dmap)2*, with the layer, moves an atom of the slab by about 0.76 Å, so it doesn't simply lie on the face as that was cut.", "Cu(dmap)2* on the clean face is 0.27 eV higher in rev-vdW-DF2 in the lowest pose found with no bond past the usual limit."]}, "run_times": ["a search for a fragment's layers with the learned potential PET-MAD (300 atoms): 11,188 s on 16 vCPUs (AMD EPYC).", "anneals by molecular dynamics, and relaxations with a learned potential, and not DFT (148 atoms): 99 s on one shared H100.", "relaxations with a learned potential, and not DFT, 2 runs (148 to 187 atoms): 2 to 3 s each on one shared H100.", "rev-vdW-DF2 relaxation of a slab in our DFT code, 9 runs (148 to 187 atoms): 218 to 641 s each on 16 vCPUs (AMD EPYC).", "rev-vdW-DF2 single point on a slab in our DFT code, with a search for lower electronic states, 5 runs (148 to 187 atoms): 43 to 412 s each on 16 vCPUs (AMD EPYC, Intel Xeon).", "a search for a fragment's poses with the learned potential PET-MAD (149 atoms): 1,717 s on 16 vCPUs (AMD EPYC).", "a search for a fragment's poses among spectators with the learned potential PET-MAD (187 atoms): 2,878 s on 16 vCPUs (Intel Xeon).", "a search for spectators' places around a held fragment with the learned potential PET-MAD (187 atoms): 715 s on 16 vCPUs (Intel Xeon).", "r²SCAN+rVV10 single point on a slab in our DFT code, with a search for lower electronic states, 3 runs (148 to 187 atoms): 278 to 761 s each on 16 vCPUs (AMD EPYC, Intel Xeon).", "optB88-vdW single point on a slab in our DFT code, with a search for lower electronic states, 3 runs (148 to 187 atoms): 101 to 352 s each on 16 vCPUs (AMD EPYC, Intel Xeon).", "RPBE single point on a slab in our DFT code, with a search for lower electronic states, 3 runs (148 to 187 atoms): 147 to 221 s each on 16 vCPUs (AMD EPYC, Intel Xeon).", "rev-vdW-DF2 force constants of an adsorbate by finite differences in our DFT code, 7 runs (187 atoms): 827 to 2,844 s each on 16 vCPUs (AMD EPYC, Intel Xeon).", "rev-vdW-DF2 relaxation with a molecule's height held in our DFT code, with the learned potential PET-MAD choosing the steps, 2 runs (187 atoms): 679 to 741 s each on 16 vCPUs (AMD EPYC, Intel Xeon).", "rev-vdW-DF2 single point on a slab in our DFT code, with a search for lower electronic states, 2 runs (148 to 187 atoms): 178 to 395 s each on 32 vCPUs (AMD EPYC).", "r²SCAN+rVV10 single point on a slab in our DFT code, with a search for lower electronic states (187 atoms): 603 s on 32 vCPUs (Intel Xeon).", "optB88-vdW single point on a slab in our DFT code, with a search for lower electronic states (187 atoms): 202 s on 32 vCPUs (AMD EPYC).", "RPBE single point on a slab in our DFT code, with a search for lower electronic states (187 atoms): 206 s on 32 vCPUs (AMD EPYC).", "a run of our DFT code that needed more memory (148 atoms): 646 s on 16 vCPUs (Intel Xeon)."]}